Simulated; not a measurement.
{"formula": "Ca2Ni3", "space_group": "Immm", "property": "relaxed structure and formation energy", "method": {"name": "r²SCAN", "program": "dft", "known_error": "On alloys and other crystals with few anions or none in our tests, it missed measured formation enthalpies by 0.05 eV per atom and volumes by 1.5% on average. Its competing phases and elements may have used any of our builds. Put on one zero, their energies agreed within 0.13 meV per atom in nine of ten, but about one magnetic run in fifty ended in another state."}, "notes": ["A learned potential took the relaxation's first steps, and DFT finished it. No distortion of lower symmetry was looked for, except any that an order of spins or orbitals brings, so the crystal may be unstable against one.", "The hull is built from a list of measured and predicted phases of these elements, in the same method. Most of those were relaxed by a learned potential and then loosely by DFT, which in a few left the potential's cell as it was.", "In our tests the cohesive energies of 22 transition metals missed by 0.4 eV per atom on average, and a compound carries its elements' errors in proportion.", "The states at the Fermi level are averaged over about 0.1 eV.", "A label such as Ni1 counts that element's sites, in the structure's order.", "The formation energy is relative to fcc Ca and ferromagnetic fcc Ni."], "values": {"formation_energy_eV_per_atom": -0.096, "energy_above_hull_meV_per_atom": 22, "cohesive_energy_eV_per_atom": 3.72, "band_gap_eV": 0.0, "states_at_fermi_level_per_eV_per_atom": 0.57, "unenhanced_sommerfeld_coefficient_mJ_per_K2_per_mol_of_atoms": 1.34, "density_g_per_cm3": 4.81, "volume_Å3_per_atom": 17.71, "magnetic_order": "none", "dimensions_of_bonding": 3, "is_polar": false, "nearest_neighbours_Å": {"Ni–Ni": 2.39, "Ca–Ni": 2.93}, "neighbours": {"Ca": "10 Ni (8 at 2.93 to 2.99 and 2 at 3.37 Å) and 5 Ca (4 at 3.36 and 1 at 3.39 Å)", "Ni1": "4 Ni at 2.39 Å and 8 Ca (4 at 2.99 and 4 at 3.37 Å) [icosahedron]", "Ni2": "4 Ni (2 at 2.39, 1 at 2.42 and 1 at 2.50 Å) and 6 Ca (2 at 2.93 and 4 at 2.95 Å)"}, "lowest_mixture_of_other_formulas": [{"formula": "CaNi2", "space_group": "Fd-3m", "share_of_atoms": 0.6, "formation_energy_eV_per_atom": -0.121, "structure_is_from": "the Materials Project"}, {"formula": "CaNi", "space_group": "R-3m", "share_of_atoms": 0.4, "formation_energy_eV_per_atom": -0.114, "structure_is_from": "Alexandria"}], "energy_above_that_mixture_meV_per_atom": 22}, "structure": {"cell": {"a": 4.119, "b": 4.926, "c": 8.727}, "sites": [["Ca", "4i", 0, 0, 0.3058], ["Ni", "2b", 0, 0.5, 0.5], ["Ni", "4g", 0, 0.2459, 0]], "relaxed_in": "r²SCAN", "before_relaxation": {"source": "a calculated one from the Alexandria database", "space_group": "Immm", "cell": {"a": 4.152, "b": 5.004, "c": 8.761}, "sites": [["Ca", "4i", 0, 0, 0.3053], ["Ni", "2b", 0, 0.5, 0.5], ["Ni", "4g", 0, 0.2463, 0]]}}, "notes_on_the_results": {"notes": ["Another structure of this formula, one from Alexandria in space group Cmce, lies 13 meV per atom below the crystal. That structure has a formation energy of −0.110 eV per atom and 17.7 Å³ per atom, and is listed with 10 atoms in its primitive cell. On its own mesh of k-points, that structure's gap is zero in r²SCAN.", "No lower state came from starting with parallel or opposed spins. The first, coarse run had moments, which died in the relaxation."]}, "run_times": {"relaxation_and_ground_state": ["The learned potential PET-OMat, first guess at the structure, which DFT may not use (5 atoms): 7 s on 4 vCPUs (Intel Xeon).", "r²SCAN single point, 10 runs: from 8 s (5 atoms, 432 k-points, light settings) to 19 s (10 atoms, 216 k-points, spin-polarised, light settings) on 4 vCPUs (AMD EPYC), summing to 2.3 min.", "r²SCAN single point, 2 runs (10 atoms, 240 k-points, spin-polarised, light settings): 9 to 10 s each on 16 vCPUs (AMD EPYC).", "r²SCAN relaxation, 2 runs (5 atoms, 432 k-points, spin-polarised, 6 steps): 12 s each on 16 vCPUs (AMD EPYC).", "r²SCAN single point with band energies (5 atoms, 576 k-points, bands at 369 k-points): 19 s on 4 vCPUs (AMD EPYC).", "Together these used 22 vCPU-minutes."]}}